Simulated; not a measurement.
{"formula": "Gd2Mo2C3", "space_group": "C2/m", "property": "surface energy and work function", "of": {"face": "(1 0 0)", "terminations": ["C, with Gd at 1.18 Å beneath it as cut", "Gd, with Mo at 0.55 Å beneath it as cut"]}, "method": {"name": "r²SCAN on a slab", "program": "dft", "known_error": "In our r²SCAN tests on four faces of Fe and Ni, work functions were 0.25 to 1.0 eV too low, and Fe's mean surface energy matched measurement; other magnets' are untested."}, "notes": ["The slab was started in the crystal's magnetic order, and no other was tried at the face.", "The surface stress is rough: in our test on one face of a metal, it went from 0.8 to 1.9 N/m with the mesh and the thickness.", "The moments are sizes, for each element's outermost atoms, however deep those lie. Each is within a sphere whose radius is about 0.4 of its atom's shortest bond, so a change in that bond at the face changes the value by that alone.", "The cut breaks 20.6 Gd–Mo (3.39 Å), 10.3 Gd–C (2.58 Å), 5.1 Gd–Gd (3.55 Å) and 5.1 Mo–C (2.06 Å) bonds per nm², for the two new faces together.", "The slab's two sides differ, so its energy and stress are their means, and any pair of numbers is in the order of the terminations.", "The slab is bare and stoichiometric. A learned potential (PET-OMat, with Tb for Gd) chose its cut and starting positions, from which r²SCAN relaxed it, with its middle held. A reconstruction may have been missed, and no other thickness was tried.", "The remaining notes are on the crystal's structure and ground state.", "r²SCAN can choose the wrong magnetic order in a metal."], "caution": "The crystal's structure or ground state is in some doubt; see the notes after the results.", "values": {"mean_surface_energy_J_per_m2": 2.21, "work_function_eV": [4.84, 3.56], "mean_tensile_surface_stress_averaged_over_directions_N_per_m": 0.3, "outer_atoms_move_out_from_slab_middle_A": [{"C": -0.23}, {"Gd": -0.05}], "moment_within_spheres_of_topmost_atoms_μB": [{"Gd": 6.92}, {"Gd": 7.06}], "their_moment_within_spheres_in_the_crystal_μB": [{"Gd": 6.96}, {"Gd": 6.96}]}, "structure": {"cell": {"a": 11.896, "b": 3.365, "c": 5.773, "beta": 113.6}, "sites": [["Gd", "4i", 0.3917, 0, 0.1809], ["Mo", "4i", 0.1587, 0, 0.3238], ["C", "2a", 0, 0, 0], ["C", "4i", 0.2497, 0, 0.73]], "relaxed_in": "r²SCAN", "starting_structure": "a measured one from the Crystallography Open Database", "slab": {"atoms": 28, "thickness_A": 10.9, "surface_cell": {"a": 3.36, "b": 11.55, "gamma": 90.0}}}, "ground_state": {"method": "r²SCAN", "program": "dft", "energy_above_hull_meV_per_atom": 0, "magnetic_order": "antiferromagnetic"}, "notes_on_the_results": {"notes": ["Another cut of this face gives 2.16 J/m².", "The remaining notes are on the crystal's structure and ground state.", "Learned potentials relaxed some other structures of this formula and put them higher, and DFT didn't calculate them, so one may still be lower."]}, "run_times": {"this_property": ["The learned potential PET-OMat, first guess at the structure, which DFT may not use (14 atoms): 9 s on 4 vCPUs (Intel Xeon).", "The learned potential PET-OMat, screening and relaxations of candidate slabs, 4 runs: from 30 s (at most 96 atoms, 1 face) to 3.7 min (at most 96 atoms, 13 faces) on 16 vCPUs (AMD EPYC), summing to 6.5 min.", "r²SCAN relaxation in a fixed cell, 4 runs (spin-polarised, cell with vacuum, 6 steps): from 40 s (14 atoms, 66 k-points) to 2.8 min (28 atoms, 44 k-points) on 16 vCPUs, summing to 8.0 min.", "r²SCAN single point, 7 runs (spin-polarised): from 26 s (14 atoms, 153 k-points, cell with vacuum) to 7.9 min (70 atoms, 42 k-points, cell with vacuum) on 16 vCPUs, summing to 15 min.", "Together these used 7.9 vCPU-hours.", "These runs were for 4 cuts of its faces together."]}}